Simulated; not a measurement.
{"material": "amorphous In₄₂Si₃₀Mg₁₄Zn₁₄ oxide", "nominal_atomic_percent": {"In": 16.73, "Mg": 5.58, "O": 60.16, "Si": 11.95, "Zn": 5.58}, "how_its_cells_were_made": "The learned potential PET-MAD-S 1.6 cooled 6 melts of about 100 atoms (starting temperature 3400 to 3800 K) at 75 to 85 K/ps, with its pressure corrected to DFT's, to 45% of their starting temperature, and then to 300 K in a few ps. VASP, in r²SCAN+rVV10 without spin, then relaxed each glass's atoms and volume at 0 K. Springs kept the hot anions from pairing. So fast a quench leaves more disorder than a real glass has, and the composition may really crystallise or unmix.", "cell": "Number 6 of 6. One cell's values scatter about the glass's.", "atoms_in_the_cell": {"In": 16, "Mg": 5, "O": 59, "Si": 12, "Zn": 6}, "structure": {"method": "A learned potential's quench, last relaxed in r²SCAN+rVV10 by our DFT code.", "cubic_cell_side_angstrom": 10.703, "positions_angstrom": {"In": [[0.4, 1.53, 9.58], [4.35, 5.83, 2.86], [5.03, 4.83, 10.2], [1.79, 3.35, 3.3], [9.88, 8.47, 2.66], [0.72, 10.31, 4.61], [2.77, 1.34, 6.59], [10.28, 6.95, 5.95], [0.01, 9.42, 8.1], [2.82, 4.86, 6.13], [7.93, 1.83, 4.58], [7.04, 4.55, 1.76], [8.33, 7.06, 10.33], [10.25, 5.05, 8.58], [3.16, 9.39, 1.68], [6.51, 8.73, 2.12]], "Mg": [[5.64, 0.1, 7.02], [7.39, 7.79, 7.61], [6.95, 6.5, 4.47], [1.71, 6.95, 3.42], [7.79, 10.03, 9.54]], "O": [[2.34, 5.02, 8.24], [4.95, 8.56, 0.74], [4.96, 4.32, 1.52], [7.16, 10.58, 0.59], [3.63, 6.82, 6.7], [3.63, 8.86, 9.26], [0.59, 9.9, 1.88], [1.14, 1.6, 0.8], [3.39, 3.39, 10.08], [4.24, 0.22, 5.5], [4.95, 10.12, 3.0], [9.36, 5.04, 1.93], [4.54, 8.28, 4.82], [9.45, 1.89, 5.9], [7.05, 5.51, 10.67], [1.13, 10.6, 6.56], [2.59, 5.31, 4.08], [6.32, 6.57, 2.59], [6.49, 8.19, 9.46], [5.47, 8.9, 7.21], [8.73, 3.39, 8.36], [10.62, 4.07, 4.04], [8.38, 8.23, 1.34], [9.38, 1.08, 1.48], [4.25, 6.6, 9.62], [1.94, 2.92, 5.46], [6.3, 6.79, 6.26], [0.6, 1.39, 3.37], [4.37, 3.55, 6.56], [8.2, 5.87, 8.09], [7.09, 4.05, 6.36], [7.08, 1.13, 2.85], [9.59, 0.42, 8.85], [0.39, 6.93, 2.0], [7.34, 0.0, 5.72], [5.44, 4.96, 4.51], [8.94, 6.1, 4.41], [9.36, 10.1, 4.09], [3.16, 7.43, 2.3], [3.94, 0.57, 8.22], [6.18, 3.89, 8.75], [1.29, 4.53, 1.55], [1.54, 10.38, 9.29], [7.35, 8.51, 4.08], [8.84, 8.54, 6.27], [2.59, 9.81, 3.77], [0.75, 7.51, 7.72], [1.83, 2.35, 8.16], [7.98, 3.77, 3.54], [0.64, 3.68, 9.75], [3.51, 0.21, 0.21], [8.93, 8.52, 8.94], [7.32, 2.55, 0.65], [0.14, 5.05, 6.61], [3.43, 2.18, 2.69], [0.47, 8.08, 4.44], [5.91, 2.32, 4.88], [10.25, 6.01, 10.43], [6.94, 0.78, 8.38]], "Si": [[2.15, 3.66, 9.07], [0.09, 5.54, 1.22], [3.17, 10.44, 9.37], [7.5, 4.38, 7.9], [7.75, 1.14, 1.38], [4.96, 7.68, 6.3], [8.18, 9.48, 5.08], [9.28, 4.75, 3.56], [4.1, 9.78, 4.37], [0.24, 0.8, 1.89], [5.64, 3.77, 5.58], [4.94, 8.05, 9.92]], "Zn": [[5.1, 1.53, 3.29], [2.59, 7.07, 8.33], [3.15, 2.1, 0.83], [0.03, 3.24, 5.84], [8.58, 1.44, 7.52], [6.8, 2.22, 9.56]]}}, "density": {"method": "The volume that VASP's r²SCAN+rVV10 gave after the learned potential's quench.", "known_error": "It was 4% from the measured density (root mean square) in 45 oxide glasses and dense films.", "g_per_cm3": 4.92}, "thermal_conductivity": {"method": "Calculated by the harmonic theory of Allen and Feldman, in r²SCAN+rVV10 without spin, by our plane-wave PAW DFT code. That relaxed the cell's atoms again at its volume, to 0.003 eV/Å, and found its force constants by perturbation theory, at 500 eV and Γ. They were interpolated to 4×4×4 wavevectors, with the long-ranged forces of the Born charges. A mode's diffusivity sums its couplings to the others by the heat flux, and we gave that sum's delta function a Gaussian's standard deviation of 1.2 meV, which is four spacings of the lower half of the modes. The modes have Bose–Einstein statistics, and the structure is frozen at every temperature. Anharmonicity, the long free paths of sound waves, any electrons' heat and a film's interfaces are left out.", "known_error": "It usually reads low, and it failed its check on films. For about 55 bulk oxide glasses at room temperature, it gave a median 0.8 of the measured value, and 0.65 to 1.1 for eight in ten. About a quarter of those were measured as diffusivities, which we multiplied by our own heat capacities. For 19 oxide and nitride films the median was 0.8 too, but that range was 0.5 to 1.6, and it predicted the changes between one laboratory's films no better than assuming none. In–Zn and In–Ga–Zn oxides read 0.45 to 0.75, and no oxide of Hf or Zr could be checked. Other temperatures are nearly unchecked, and the cold values can be much lower still, as Si₃N₄'s was at 100 K.", "cautions": ["Some of these results are doubtful; see the notes after them."], "at_300_k_w_per_m_k": 0.691, "along_x_y_and_z_at_300_k_w_per_m_k": [0.685, 0.673, 0.715], "by_temperature_w_per_m_k": {"100 K": 0.399, "150 K": 0.518, "200 K": 0.597, "250 K": 0.652, "300 K": 0.691, "400 K": 0.742, "500 K": 0.772, "600 K": 0.791}, "notes_on_the_results": {"cautions": ["In this cell, some interpolated modes away from Γ are imaginary, and are left out."]}}, "dielectric_response": {"method": "Perturbation theory in r²SCAN+rVV10 by our DFT code, on a shifted 2×2×2 mesh, with the ions' part from the harmonic modes at Γ. One soft mode can dominate that part in a cell.", "known_error": "These weren't themselves checked against measurements. In 356 oxide cells both constants were a median 2% above those of a method in VASP, whose static constant erred by about 25% against measured oxides. That one was 1.6 to 1.8 times too high for five of nine films with much La or Zr, and only 0.4 to 0.6 of the four highest measured constants, those of Nb₂O₅, SrTa₂O₆, LaLuO₃ and a bismuth borate.", "electronic_dielectric_constant": 3.42, "static_dielectric_constant": 11.7, "mean_born_charges_e": {"In": 3.2, "Mg": 2.07, "O": -1.9, "Si": 3.18, "Zn": 2.11}}, "run_times": ["r²SCAN+rVV10 relaxation, perturbation theory with a field and Allen–Feldman sums in our DFT code (98 atoms): 514 s on 16 vCPUs (AMD EPYC)."]}